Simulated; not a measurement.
{"formula": "Al5P3S3", "space_group": "Pmm2", "property": "band gap under pressure", "method": {"name": "r²SCAN, from cells of slightly less and more volume with the shape and atoms relaxed, at 0 K", "program": "dft", "known_error": "In our tests of r²SCAN on nine mostly stiff crystals without moments, the gap's dE/d ln V was on average 1.0 eV from the measured one and its dE/dP 7 meV per GPa, though a soft crystal's error per GPa can be many times that."}, "notes": ["The remaining notes are on the crystal's structure and ground state.", "The gap in r²SCAN is typically 20 to 30% too narrow, by our tests."], "caution": "Some of these results are doubtful; see the notes after them.", "values": {"gap_slope_with_pressure_meV_per_GPa": null, "gap_slope_with_log_volume_eV": null, "least_direct_gap_slope_with_log_volume_eV": 2.64, "hydrostatic_bulk_modulus_GPa": 59.5}, "structure": {"cell": {"a": 3.793, "b": 11.369, "c": 5.44}, "sites": [["Al", "1a", 0, 0, 0], ["Al", "2g", 0, 0.3432, 0.0155], ["Al", "2h", 0.5, 0.171, 0.5041], ["P", "1c", 0.5, 0, 0.2571], ["P", "2g", 0, 0.1739, 0.7588], ["S", "1b", 0, 0.5, 0.7837], ["S", "2h", 0.5, 0.336, 0.2645]], "relaxed_in": "r²SCAN", "starting_structure": "a calculated one from the Alexandria database"}, "ground_state": {"method": "r²SCAN", "program": "dft", "energy_above_hull_meV_per_atom": 11, "band_gap_eV": 1.99, "magnetic_order": "none"}, "notes_on_the_results": {"notes": ["With 2% less and more volume (steps of 0.02 in ln V), and the shape and atoms relaxed, the pressure changes by +1.24 and −1.14 GPa, which is a bulk modulus of 59.5 GPa. Each 1% of volume changes a by 0.28%, b by 0.33% and c by 0.39%.", "The r²SCAN gap changes by −42 meV when squeezed and by +22 meV when stretched. Those make no single slope, as the bottom of the conduction bands moves to another k-point when squeezed. The squeezed side alone gives a dE/d ln V of 2.08 eV and the stretched side 1.08, and neither counts as a result.", "The least direct gap changes by −56 meV when squeezed and by +49 meV when stretched, so its dE/d ln V is 2.64 eV and its dE/dP is −44.3 meV per GPa."]}, "run_times": {"this_property": ["r²SCAN relaxation in a fixed cell, 6 runs (11 atoms, 180 k-points): from 10 s (2 steps) to 15 s (5 steps) on 16 vCPUs (AMD EPYC), summing to 77 s.", "r²SCAN single point with band energies, 3 runs (11 atoms, bands at 36 k-points): from 11 s (40 k-points) to 13 s (36 k-points) on 4 vCPUs (AMD EPYC), summing to 36 s.", "Together these used 23 vCPU-minutes."]}}